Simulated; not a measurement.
{"material": "amorphous SiO₂/largely crystalline HfO₂ with an oxide layer of 50% P and 50% V, at 10.9×10¹⁴ cations/cm²", "family": "thinner and thicker dipole layers between amorphous silica and largely crystalline hafnia", "design": {"dopant": "P", "codopant": "V", "share": 50, "cations": 12}, "added_cations_1e14_per_cm2": {"P": 5.44, "V": 5.44}, "method": "Learned potentials made this structure. NEP89 quenched the two films, and PET-MAD relaxed them, and then, with every mass set to 25 u, melted the middle of the stack at 5000 K, held it at 3200 K for 4.5 ps, cooled it to 1400 K in 9 ps and then to 100 K, and relaxed it. r²SCAN at 500 eV (PAW, Γ point, dipole correction) then relaxed it for up to 12 steps, towards 0.12 eV/Å. Atoms tagged 0 stayed where the potentials put them, and those tagged 2 moved as one body. The undoped stacks' and crystalline oxides' values were calculated beforehand in the DFT code, with the same PAW files. A threshold shift is the vacuum step of a blank, which is the same stack with a layer of HfO₂, less this stack's. In trials with P alone, at eight cations a cell, no chain of bonds joined the silica to the hafnia in 3 of 16 cells. The shift of such a cell is that of two separate faces with the oxide between them, and not of a bonded gate stack. The blank's layer has as many cations as this one. What HSE06 adds to the blank is taken from a blank with eight. No cell was tested for whether bonds still join the silica to the hafnia.", "check_against_measurements": "At this dose the method failed its check. With La, Al and Y, mean shifts from the blank were 0.37 V off, where predicting no shift gives 0.29, though the three came out in the measured order. From the stack with no layer, which wasn't the check's zero, they were 0.20 V off. The measured values were interpolated or scaled from other doses, and the other elements and quantities are unchecked at this one. No measured shift was compared for P. No measured shift was compared for V.", "limits": "There is no silicon channel, gate metal or fixed charge, and the layer was put at the interface by hand. The potentials have no explicit long-range electrostatics. PET-MAD's energies favour large dipoles more than r²SCAN's do, so it probably exaggerates differences between layers. The slab's free faces can set its gap. The melt's height is fixed by an assumed volume for each oxide, which the added thickness mostly repeats.", "note": "This is one small glass. Its step scatters from glass to glass by 0.6 to 1.2 V, depending on the layer, so only the mean of many is a prediction. A state's shares are as the DFT code divides it among the atoms, and another division would give other shares.", "zero_of_the_shifts": "The blank only adds HfO₂ to HfO₂, which should shift nothing, yet its vacuum step lies 0.41 ± 0.05 V from that of the stack with no layer, for an unknown cause. So the zero of these shifts is unsure by about that much, and those from the blank were mostly more negative than the measured ones.", "r2SCAN": {"vacuum_step_hafnia_less_silica_eV": -0.061, "slab_gap_eV": 1.49, "highest_filled_state_shares": {"O": 0.95, "Si": 0.0, "Hf": 0.05, "P": 0.0, "V": 0.0}, "lowest_empty_state_shares": {"O": 0.29, "Si": 0.01, "Hf": 0.0, "P": 0.0, "V": 0.7}, "threshold_shift_V": -1.489, "largest_force_left_eV_per_angstrom": 0.042, "dopants": {"P": {"effective_coordination_number": 3.93, "oxygen_bond_angstrom": 1.533, "share_of_its_oxygens_on_Si": 0.09, "share_of_its_oxygens_on_Hf": 0.7}, "V": {"effective_coordination_number": 3.63, "oxygen_bond_angstrom": 1.707, "share_of_its_oxygens_on_Si": 0.41, "share_of_its_oxygens_on_Hf": 0.18}}, "Si_O_Si_bridges": 42, "oxygens_on_one_Si": 12, "O_O_bonds": 0}, "structure_from_the_learned_potentials": {"cell_angstrom": [10.5, 10.5, 32.0], "elements": "O Si Si O O O Si O O O O Si O Si Si O Si Si O O O Si Si O O O O O O O O O Si O O O Si Si O O O Si O O O O Si O Si O Si O O O O Si O O Si Si O O Si Si O O Si O Si O O O Hf O O Hf O O Hf O O O Hf Hf Hf O O Hf O O Hf O O Hf O O O Hf O O O O O O Hf Hf O O O O O O O O O O O Hf Hf O O O O O O Hf Hf O O Hf O O Hf Hf Hf O O O O Hf O Hf Hf Hf O O O P O V V O P V O O O O O O V O O O O O P O P O O O O O O O O V P O P O O O V O", "tags": "110111100111101011111011101101111001010000000011000001100111110010010000122122112221122122111222111111122111211212221221112122122211222221111221111111111111111111111111111111111111111111", "positions_angstrom": [[1.401, 2.469, 9.64], [1.715, 7.907, 9.334], [0.545, 3.571, 8.864], [0.414, 2.196, 12.172], [0.071, 4.658, 9.982], [8.342, 3.053, 12.001], [4.525, 2.54, 11.695], [4.433, 6.752, 5.277], [5.133, 9.379, 5.773], [8.437, 9.423, 10.505], [4.854, 5.499, 9.508], [10.126, 6.13, 10.469], [8.662, 0.482, 12.596], [8.955, 9.348, 6.914], [3.573, 1.349, 14.252], [5.259, 4.156, 5.333], [10.44, 7.281, 13.163], [8.407, 9.403, 12.138], [5.905, 7.242, 18.39], [4.941, 1.939, 10.215], [1.428, 7.883, 13.514], [8.358, 6.497, 8.167], [3.592, 10.23, 16.684], [5.655, 3.595, 12.13], [2.988, 3.094, 11.633], [4.256, 7.725, 7.714], [8.712, 6.441, 9.748], [10.252, 6.097, 12.081], [6.817, 6.023, 8.091], [4.517, 1.426, 12.918], [9.691, 8.599, 12.664], [2.297, 0.363, 13.859], [5.686, 0.67, 9.474], [9.848, 2.943, 7.89], [9.446, 10.3, 8.127], [8.95, 1.618, 16.225], [4.066, 5.213, 5.711], [1.738, 2.125, 11.192], [5.896, 3.523, 7.743], [5.955, 1.586, 5.818], [10.474, 4.151, 5.6], [6.244, 3.152, 6.197], [1.408, 8.662, 7.95], [2.59, 8.597, 5.71], [10.284, 9.016, 5.988], [8.441, 7.936, 7.487], [7.125, 4.086, 11.646], [9.582, 1.298, 10.3], [6.064, 0.06, 6.431], [7.864, 3.404, 6.011], [1.165, 8.214, 6.417], [2.559, 4.74, 5.263], [1.379, 4.453, 7.766], [7.268, 0.947, 9.424], [2.416, 0.644, 11.202], [1.242, 4.994, 6.215], [0.971, 6.608, 6.246], [2.451, 6.485, 9.192], [9.349, 1.786, 11.836], [8.7, 0.204, 9.521], [2.711, 8.752, 10.244], [7.06, 4.187, 10.024], [9.262, 3.897, 6.675], [3.867, 6.323, 8.504], [0.382, 7.516, 10.095], [5.434, 0.229, 7.931], [4.122, 8.143, 6.116], [7.991, 3.743, 15.144], [6.134, 4.733, 8.804], [9.126, 5.378, 7.317], [7.634, 10.082, 6.274], [3.843, 5.244, 7.31], [1.995, 1.858, 19.051], [5.604, 7.604, 24.92], [5.603, 10.327, 24.726], [9.176, 8.297, 18.187], [9.103, 7.603, 24.918], [7.355, 5.118, 26.681], [6.889, 5.368, 18.538], [3.793, 9.016, 22.024], [9.106, 10.327, 24.727], [0.353, 2.677, 26.731], [9.103, 3.825, 26.308], [9.323, 4.18, 22.759], [8.987, 3.158, 19.833], [3.852, 5.118, 26.682], [9.102, 2.353, 24.918], [10.488, 7.508, 21.348], [3.853, 7.926, 26.733], [7.353, 2.676, 26.737], [9.194, 0.488, 22.563], [0.633, 3.626, 23.15], [6.817, 8.773, 22.737], [9.105, 9.074, 26.31], [0.354, 7.926, 26.733], [0.354, 10.368, 26.684], [0.407, 9.183, 22.258], [1.849, 5.059, 22.645], [3.796, 4.984, 15.207], [1.875, 6.675, 21.21], [6.967, 4.465, 20.319], [8.41, 7.562, 21.206], [0.522, 1.047, 23.152], [0.352, 5.118, 26.682], [2.104, 3.824, 26.308], [3.778, 7.21, 21.142], [2.875, 2.72, 14.646], [5.94, 6.952, 21.233], [7.353, 10.367, 26.684], [3.854, 0.92, 23.066], [2.711, 0.58, 17.678], [9.105, 5.078, 24.724], [4.651, 3.317, 21.718], [2.104, 10.326, 24.727], [5.604, 5.078, 24.725], [5.604, 2.353, 24.921], [7.261, 0.899, 23.104], [5.604, 3.824, 26.308], [7.353, 6.489, 25.208], [4.306, 5.216, 20.172], [9.63, 5.213, 16.541], [0.185, 6.208, 23.058], [2.104, 2.352, 24.919], [4.108, 6.954, 16.697], [3.854, 2.677, 26.734], [3.853, 1.238, 25.21], [6.023, 4.745, 22.155], [7.354, 7.926, 26.735], [2.103, 5.078, 24.725], [2.104, 9.074, 26.309], [7.346, 3.717, 22.992], [10.294, 10.22, 17.709], [0.353, 6.488, 25.207], [5.604, 9.074, 26.31], [0.352, 1.238, 25.208], [2.103, 7.604, 24.917], [3.853, 10.368, 26.685], [2.314, 3.868, 20.993], [5.781, 5.079, 16.795], [2.094, 10.443, 22.44], [8.376, 6.539, 18.456], [7.353, 1.238, 25.21], [3.853, 6.489, 25.207], [5.53, 10.409, 22.578], [4.7, 9.251, 17.399], [5.097, 6.842, 12.136], [7.356, 6.331, 23.046], [0.008, 6.266, 15.916], [3.806, 2.818, 19.372], [3.6, 9.824, 11.247], [9.537, 10.492, 16.284], [9.613, 4.797, 20.897], [7.156, 7.489, 22.03], [1.97, 3.854, 15.731], [9.178, 2.309, 21.68], [2.025, 0.746, 20.655], [1.404, 5.698, 15.645], [3.586, 7.785, 19.096], [5.197, 9.962, 10.464], [9.837, 6.642, 14.53], [8.996, 3.452, 16.309], [4.304, 0.612, 15.51], [0.158, 2.563, 18.998], [7.154, 8.516, 12.724], [8.658, 10.228, 20.837], [3.836, 5.991, 22.85], [4.586, 7.794, 17.964], [0.185, 9.904, 14.95], [3.782, 3.803, 20.532], [6.141, 0.021, 20.626], [0.033, 7.519, 16.75], [2.288, 3.436, 17.26], [0.384, 3.3, 15.547], [2.645, 9.137, 15.84], [8.4, 9.304, 16.283], [7.586, 9.534, 18.792], [7.348, 5.522, 12.435], [1.682, 9.377, 14.449], [4.863, 5.802, 15.824], [3.744, 9.143, 12.672], [7.498, 0.101, 19.869], [0.04, 8.111, 19.523], [8.135, 3.77, 17.902], [5.754, 6.564, 14.761], [6.361, 6.895, 13.038], [7.724, 1.52, 19.379]]}, "structure_after_r2SCAN": {"cell_angstrom": [10.5, 10.5, 32.0], "elements": "O Si Si O O O Si O O O O Si O Si Si O Si Si O O O Si Si O O O O O O O O O Si O O O Si Si O O O Si O O O O Si O Si O Si O O O O Si O O Si Si O O Si Si O O Si O Si O O O Hf O O Hf O O Hf O O O Hf Hf Hf O O Hf O O Hf O O Hf O O O Hf O O O O O O Hf Hf O O O O O O O O O O O Hf Hf O O O O O O Hf Hf O O Hf O O Hf Hf Hf O O O O Hf O Hf Hf Hf O O O P O V V O P V O O O O O O V O O O O O P O P O O O O O O O O V P O P O O O V O", "tags": "110111100111101011111011101101111001010000000011000001100111110010010000122122112221122122111222111111122111211212221221112122122211222221111221111111111111111111111111111111111111111111", "positions_angstrom": [[1.43, 2.488, 9.636], [1.748, 7.931, 9.338], [0.545, 3.571, 8.864], [0.47, 2.219, 12.164], [0.08, 4.674, 9.971], [8.384, 3.048, 11.97], [4.598, 2.561, 11.622], [4.433, 6.752, 5.277], [5.133, 9.379, 5.773], [8.55, 9.419, 10.539], [4.857, 5.498, 9.507], [10.167, 6.16, 10.463], [8.747, 0.486, 12.606], [8.955, 9.348, 6.914], [3.834, 1.362, 14.175], [5.259, 4.156, 5.333], [10.588, 7.287, 13.182], [8.482, 9.404, 12.174], [6.464, 7.42, 18.202], [4.99, 1.977, 10.132], [1.552, 7.981, 13.467], [8.358, 6.497, 8.167], [3.941, 10.314, 16.613], [5.71, 3.624, 12.081], [3.056, 3.096, 11.592], [4.256, 7.725, 7.714], [8.746, 6.459, 9.74], [10.375, 6.135, 12.064], [6.817, 6.023, 8.091], [4.661, 1.37, 12.757], [9.694, 8.551, 12.784], [2.511, 0.422, 13.857], [5.727, 0.677, 9.458], [9.848, 2.943, 7.89], [9.446, 10.3, 8.127], [9.312, 1.76, 16.233], [4.066, 5.213, 5.711], [1.79, 2.137, 11.184], [5.896, 3.523, 7.743], [5.955, 1.586, 5.818], [10.474, 4.151, 5.6], [6.244, 3.152, 6.197], [1.408, 8.662, 7.95], [2.59, 8.597, 5.71], [10.284, 9.016, 5.988], [8.441, 7.936, 7.487], [7.189, 4.096, 11.607], [9.626, 1.31, 10.295], [6.064, 0.06, 6.431], [7.864, 3.404, 6.011], [1.165, 8.214, 6.417], [2.559, 4.74, 5.263], [1.379, 4.453, 7.766], [7.311, 0.914, 9.421], [2.442, 0.648, 11.198], [1.242, 4.994, 6.215], [0.971, 6.608, 6.246], [2.454, 6.492, 9.191], [9.41, 1.793, 11.837], [8.75, 0.194, 9.543], [2.78, 8.79, 10.194], [7.102, 4.183, 9.984], [9.262, 3.897, 6.675], [3.867, 6.323, 8.504], [0.406, 7.56, 10.091], [5.434, 0.229, 7.931], [4.122, 8.143, 6.116], [8.557, 4.018, 15.158], [6.134, 4.733, 8.804], [9.126, 5.378, 7.317], [7.634, 10.082, 6.274], [3.843, 5.244, 7.31], [2.707, 2.094, 19.045], [6.497, 7.557, 24.784], [6.496, 10.28, 24.59], [9.794, 8.279, 18.154], [9.996, 7.556, 24.782], [8.248, 5.07, 26.545], [7.326, 5.472, 18.668], [4.664, 9.008, 21.892], [9.999, 10.28, 24.591], [1.246, 2.63, 26.595], [9.996, 3.777, 26.172], [10.247, 4.159, 22.657], [9.654, 3.291, 19.746], [4.746, 5.071, 26.545], [9.995, 2.306, 24.782], [11.4, 7.394, 21.162], [4.746, 7.879, 26.597], [8.246, 2.629, 26.6], [10.024, 0.536, 22.401], [1.583, 3.55, 22.882], [7.578, 8.715, 22.556], [9.998, 9.026, 26.174], [1.247, 7.879, 26.597], [1.247, 10.321, 26.548], [1.415, 9.075, 21.999], [2.789, 4.992, 22.476], [4.304, 4.98, 15.216], [2.8, 6.587, 21.07], [7.773, 4.444, 20.364], [9.317, 7.599, 21.151], [1.364, 0.979, 23.017], [1.246, 5.071, 26.545], [2.997, 3.776, 26.172], [4.672, 7.236, 21.014], [3.257, 2.791, 14.539], [6.842, 6.946, 20.94], [8.246, 10.319, 26.548], [4.719, 0.924, 22.933], [3.182, 0.734, 17.636], [9.998, 5.03, 24.588], [5.43, 3.412, 21.522], [2.997, 10.279, 24.59], [6.497, 5.031, 24.589], [6.497, 2.306, 24.785], [8.129, 0.867, 22.984], [6.497, 3.777, 26.172], [8.246, 6.442, 25.072], [5.228, 5.235, 19.791], [10.268, 5.279, 16.719], [1.123, 6.125, 22.926], [2.997, 2.305, 24.782], [4.546, 6.985, 16.674], [4.747, 2.63, 26.598], [4.746, 1.19, 25.073], [6.877, 4.656, 22.263], [8.247, 7.878, 26.599], [2.996, 5.03, 24.589], [2.997, 9.026, 26.173], [8.257, 3.665, 23.0], [10.729, 10.264, 17.64], [1.246, 6.441, 25.071], [6.498, 9.027, 26.174], [1.245, 1.191, 25.072], [2.996, 7.557, 24.781], [4.746, 10.32, 26.548], [3.189, 3.922, 20.607], [6.263, 5.13, 16.857], [2.947, 10.443, 22.287], [8.849, 6.607, 18.483], [8.246, 1.191, 25.074], [4.746, 6.442, 25.071], [6.367, 10.393, 22.47], [5.095, 9.332, 17.242], [5.128, 6.799, 12.34], [8.162, 6.309, 22.882], [0.494, 6.288, 15.873], [4.741, 2.797, 19.128], [3.656, 9.85, 11.237], [9.841, 10.602, 16.302], [10.423, 4.889, 20.829], [7.999, 7.461, 21.846], [2.46, 3.939, 15.703], [9.983, 2.351, 21.547], [2.812, 0.884, 20.573], [1.888, 5.764, 15.503], [4.179, 7.881, 19.057], [5.249, 9.984, 10.459], [10.164, 6.506, 14.541], [9.48, 3.579, 16.346], [4.63, 0.627, 15.374], [0.842, 2.724, 18.913], [7.167, 8.565, 12.679], [9.469, 10.261, 20.695], [4.794, 5.951, 22.678], [5.098, 7.899, 17.861], [0.404, 10.028, 14.884], [4.696, 3.833, 20.23], [6.936, 0.159, 20.553], [0.522, 7.638, 16.551], [2.894, 3.599, 17.222], [0.87, 3.365, 15.628], [2.884, 9.256, 15.841], [8.747, 9.39, 16.267], [8.244, 9.549, 18.756], [7.45, 5.544, 12.347], [1.886, 9.44, 14.458], [5.331, 5.809, 15.881], [3.833, 9.132, 12.637], [8.273, 0.167, 19.778], [0.782, 7.97, 19.323], [8.612, 3.899, 17.901], [6.216, 6.577, 14.801], [6.512, 6.902, 13.045], [8.538, 1.559, 19.244]]}, "run_times": ["melt and quench of 2 cells with the learned potential PET-MAD, 64 runs (186 atoms): 2,482 to 6,458 s each on 4 vCPUs (AMD EPYC, Intel Xeon).", "r²SCAN relaxation, 127 runs (186 atoms): 178 to 1,046 s each on 16 vCPUs (AMD EPYC, Intel Xeon).", "HSE06 single point, 4 runs (186 atoms): 775 to 1,343 s each on 16 vCPUs (AMD EPYC, Intel Xeon)."]}